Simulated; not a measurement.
{"formula": "Rb2Mg5As4", "space_group": "Cmcm", "property": "point defect", "of": {"defect": "Al on Mg's site", "site": ["Mg", "8g", 0.1441, 0.3741, 0.25]}, "method": {"name": "r²SCAN+rVV10 supercell at one k-point, searched from several starting structures in PBEsol, corrected for its size, and set against HSE06's band edges", "program": "VASP 6.6.1, with our DFT code for the band edges and the permittivity, and pydefect 0.10.1 for the correction"}, "notes": ["Only the nearest neighbours are listed, so longer bonds may be left out.", "The remaining notes are on the crystal's structure and ground state.", "The gap in r²SCAN+rVV10 is typically 20 to 30% too narrow, by our tests."], "caution": "Some of these results are doubtful; see the notes after them.", "values": {"host_band_gap_eV": 2.1, "stable_charges": [1, 0], "further_charges_may_be_stable": true, "transition_levels": [{"charges": "+1/0", "above_valence_band_eV": null, "below_conduction_band_eV": null}], "formation_energy_with_fermi_level_at_valence_band_top_eV": {"+1": -0.85, "0": null}, "formation_energy_with_fermi_level_in_mid_gap_eV": 0.21, "growth_for_these_energies": {"favours_the_defect": "most", "chemical_potentials_from_elements_at_0_K_eV": {"Al": 0.0, "Mg": -0.56}, "in_equilibrium_with": ["elemental Al", "solid RbMgAs (structure by analogy)", "solid AlAs from the Materials Project"]}, "unpaired_electrons": {"+1": 0, "0": 1}}, "structure": {"cell": {"a": 12.218, "b": 7.332, "c": 12.309}, "sites": [["Rb", "8e", 0.2123, 0, 0], ["Mg", "4c", 0, 0.0061, 0.25], ["Mg", "8f", 0, 0.3588, 0.6093], ["Mg", "8g", 0.1441, 0.3741, 0.25], ["As", "8f", 0, 0.2726, 0.0964], ["As", "8g", 0.1567, 0.7452, 0.25]], "relaxed_in": "r²SCAN+rVV10", "starting_structure": "a guess, made by putting other elements into another crystal's structure, and relaxing or resizing it with learned potentials"}, "ground_state": {"method": "r²SCAN+rVV10", "program": "our DFT code", "energy_above_hull_meV_per_atom": 0, "magnetic_order": "none"}, "notes_on_the_results": {"notes": ["Charges from +1 to −1 were calculated, in a supercell of 66 atoms whose images lie 12.2 Å apart. There, at one mean-value k-point, away from Γ, VASP relaxed twelve defect structures with PBEsol, and then, with r²SCAN+rVV10, the best at each charge that the defect held. A relaxation stops, often at its first step in the second functional, once it is predicted to gain under 4 meV more in the first or 8 meV in the second, and that gain is counted. One that runs out of steps may have up to 50 meV left. The size correction (after Kumagai and Oba) uses a static permittivity of 11.1 to 12.8 by axis. Of three sites it is on the one that is lowest at a charge of +1, by 0.03 and 0.17 eV in PBEsol. Its other charges were started only there, and on another site its levels may differ.", "Aligned by the mean electrostatic potential, HSE06's valence-band top lies 0.23 eV below r²SCAN+rVV10's, and its conduction-band bottom 0.08 eV below r²SCAN+rVV10's, whose gap is 1.95 eV with the supercell's settings. Unless it is said below, a deep level stays put while those edges move, so its depth changes by that edge's shift.", "It isn't known whether the defect can turn negative.", "At a charge of +1, it has 4 As at 2.53 to 2.58 Å and 2 Mg at 3.15 Å, where Mg had 4 As at 2.61 to 2.73 Å and 2 Mg at 3.15 Å. At a charge of 0 the defect has the localised electron. 24% of its orbital is on one Al, with 19% in all on two As nearby. The Al's 4 bonds to As, of 2.53 to 2.58 Å, lengthen by 0.07 Å.", "The following capture's numbers are only for information, and aren't settled, since the energy of one of its two charges isn't. At a charge of 0 the defect can capture a hole from the valence-band top, which frees 1.87 eV. The atoms then move, by 2.1 amu^½ Å in mass-weighted distance, and give 0.25 eV to phonons, so the emission peaks at 1.62 eV. Of that relaxation, 0.09 eV is the correction for the cell's size, mostly for the ions' polarisation beyond it. The motion and its forces are only those within the cell. By the forces that set off that motion, the phonons' mean energy is 27 meV, and so the Huang–Rhys factor is 9.0. That makes the band 0.19 eV wide at half its height in the cold, and 0.28 eV at 300 K. The two states' parabolas cross 2.7 eV up, which is the classical barrier to capture without light. Any error in HSE06's gap passes into these energies.", "At a charge of −1 the extra electrons spread widely from each of the search's usual starting structures that settled in PBEsol, whose conduction band lies too low. So four distorted starting structures were relaxed again at a k-point where that band lies 0.18 eV higher. The lowest structure that kept those electrons localised gave no such state back at the usual k-point, with its atoms held. A DX centre isn't ruled out.", "At a charge of 0 the electron is loosely trapped. In our tests such ones came out up to 1.1 eV deeper than in HSE06, so that charge's energy and levels aren't settled.", "These numbers aren't settled, and are only for information. With the Fermi level at the valence-band top, the formation energy came out at 1.02 eV at a charge of 0. A localised carrier's energy is from an orbital of the distorted cell without it, and moves with its band edge from r²SCAN to HSE06. Counted from the valence-band top, the runs put the level (+1/0) at 1.87 eV.", "With the Fermi level less than 0.85 eV above the valence-band top its energy is below zero, so it would form until it had pushed the Fermi level back."], "on_the_method": {"known_error": "Twenty donors' levels were 0.15 eV from measured ones on average, but the seven deeper than 0.1 eV were 0.4 off and the worst 1.4; formation energies were 0.5 eV off for Schottky and Frenkel pairs, nearly all in halides, and a like calculation of neutral oxygen vacancies was 0.8 eV off."}}, "run_times": {"this_property": ["Our DFT code, r²SCAN single point (22 atoms, 16 k-points): 16 s on 4 vCPUs (Intel Xeon).", "Our DFT code, r²SCAN single point (22 atoms, 81 k-points): 9 s on 16 vCPUs (AMD EPYC).", "Our DFT code, r²SCAN single point with band energies, 2 runs (22 atoms, 16 k-points): 6 s (bands at 17 k-points) and 18 s (bands at 43 k-points) on 16 vCPUs.", "Our DFT code, r²SCAN single point with band energies, 2 runs (22 atoms): 28 s (16 k-points, bands at 8 k-points) and 37 s (32 k-points, bands at 4 k-points) on 4 vCPUs (Intel Xeon).", "Our DFT code, HSE06 single point with band energies (22 atoms, 24 k-points, bands at 1 k-point): 1.9 min on 32 vCPUs (Intel Xeon).", "Our DFT code, r²SCAN DFPT Γ-point phonons, permittivity and Born charges with their ground state (22 atoms, 32 k-points, further k-points of its own for the field's response): 2.5 min on 16 vCPUs (AMD EPYC).", "pydefect, finite-size charge corrections, 17 runs: 2 to 3 s each on 4 vCPUs (AMD EPYC), summing to 39 s.", "Its runs, timed or not, include those on the perfect crystal, and any on an element, but not those behind its hull of competing phases."]}}